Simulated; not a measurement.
{"formula": "Y2ZrGaN", "space_group": "P4/mmm", "property": "Bader charges", "method": {"name": "r²SCAN, with Bader's analysis of the density", "program": "our DFT code", "known_error": "In our tests on over 100 crystals, our DFT code's and VASP's mean charges of an element differed by 0.01 e in the median, and by about 0.3 e at most, in perchlorates, where our DFT code's match a calculation with all the electrons."}, "notes": ["A Bader charge is not an oxidation state: in a salt it's usually smaller, and in an alloy it also counts how the atoms share the space.", "Our own script averages the atoms' charges, and gives any maximum of the density on a bond between two like atoms of a non-metal or metalloid to those atoms.", "Electrons between the atoms, as in an electride, count as an atom's unless the density has a maximum there."], "caution": "The crystal's structure or ground state is in some doubt; see the notes after the results.", "structure": {"cell": {"a": 4.753, "c": 4.421}, "sites": [["Y", "2e", 0, 0.5, 0.5], ["Zr", "1a", 0, 0, 0], ["Ga", "1c", 0.5, 0.5, 0], ["N", "1b", 0, 0, 0.5]], "relaxed_in": "r²SCAN", "starting_structure": "a calculated one from the Alexandria database"}, "values": {"mean_charges_e": {"Y": 1.5, "Zr": 1.05, "Ga": -1.98, "N": -2.07}, "mean_basin_volumes_Å3": {"Y": 16.3, "Zr": 19.6, "Ga": 33.7, "N": 14.0}}, "ground_state": {"method": "r²SCAN", "program": "our DFT code", "energy_above_hull_meV_per_atom": 109, "magnetic_order": "antiferromagnetic"}, "notes_on_the_results": {"notes": ["The remaining notes are on the crystal's structure and ground state.", "Only some starts reach its moments, and DFT often gives such a metal moments that the real one lacks, so this one's may not be real."]}, "run_times": {"this_property": ["Our DFT code, r²SCAN single point with Bader charges (10 atoms, 432 k-points, spin-polarised): 37 s on 4 vCPUs (AMD EPYC)."]}}